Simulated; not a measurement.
{"formula": "Ag2In8Sn", "space_group": "P-1", "property": "relaxed structure and formation energy", "method": {"name": "r²SCAN", "program": "dft", "known_error": "On alloys and other crystals with few anions or none in our tests, it missed measured formation enthalpies by 0.05 eV per atom and volumes by 1.5% on average. Its competing phases and elements may have used any of our builds. Put on one zero, their energies agreed within 0.13 meV per atom in nine of ten, but about one magnetic run in fifty ended in another state."}, "notes": ["The hull is built from a list of measured and predicted phases of these elements, in the same method. Most of those were relaxed by a learned potential and then loosely by DFT, which in a few left the potential's cell as it was.", "In our tests the cohesive energies of 22 transition metals missed by 0.4 eV per atom on average, and a compound carries its elements' errors in proportion.", "The states at the Fermi level are averaged over about 0.1 eV.", "A label such as In1 counts that element's sites, in the structure's order.", "The formation energy is relative to fcc Ag, tetragonal In and grey Sn.", "Our list of phases has no other structure of this formula, so none was compared.", "r²SCAN puts grey tin, the reference for Sn, about 0.1 eV per atom too far below white tin, the metal (against the real difference in Mehl et al., arXiv:2010.07168). So a metal's formation energy can be about 0.1 eV too high for each Sn atom, as our fit to measured intermetallics also finds, with a wide scatter. That changes its energy above the hull only where elemental Sn is a competing phase."], "caution": "Some of these results are doubtful; see the notes after them.", "structure": {"cell": {"a": 3.296, "b": 6.861, "c": 12.535, "alpha": 80.21, "beta": 81.46, "gamma": 89.04}, "sites": [["Ag", "2i", 0.3525, 0.4044, 0.3282], ["In", "2i", 0.1349, 0.9409, 0.6803], ["In", "2i", 0.091, 0.2943, 0.7928], ["In", "2i", 0.2619, 0.7112, 0.4692], ["In", "2i", 0.4532, 0.3336, 0.0982], ["Sn", "1a", 0, 0, 0]], "relaxed_in": "r²SCAN", "before_relaxation": {"source": "a calculated one from the Alexandria database", "space_group": "P-1", "cell": {"a": 3.392, "b": 7.734, "c": 11.131, "alpha": 79.7, "beta": 82.19, "gamma": 84.97}, "sites": [["Ag", "2i", 0.3211, 0.3673, 0.3333], ["In", "2i", 0.1398, 0.9538, 0.6966], ["In", "2i", 0.1668, 0.3438, 0.8024], ["In", "2i", 0.2624, 0.708, 0.4487], ["In", "2i", 0.41, 0.319, 0.0777], ["Sn", "1a", 0, 0, 0]]}}, "values": {"formation_energy_eV_per_atom": 0.014, "energy_above_hull_meV_per_atom": 57, "cohesive_energy_eV_per_atom": 2.55, "band_gap_eV": 0.0, "states_at_fermi_level_per_eV_per_atom": 0.42, "unenhanced_sommerfeld_coefficient_mJ_per_K2_per_mol_of_atoms": 0.99, "density_g_per_cm3": 7.53, "volume_Å3_per_atom": 25.11, "magnetic_order": "none", "formation_energy_with_spin_orbit_eV_per_atom": 0.014, "band_gap_with_spin_orbit_eV": 0.0, "states_at_fermi_level_with_spin_orbit_per_eV_per_atom": 0.42, "dimensions_of_bonding": 3, "is_polar": false, "nearest_neighbours_Å": {"Ag–In": 2.86, "In–Sn": 2.99}, "neighbours": {"Ag": "8 In at 2.86 to 3.00 Å and 2 Ag at 3.30 Å", "In1": "2 Ag at 2.89 and 2.91 Å and 8 In at 3.00 to 3.52 Å", "In2": "2 Ag at 2.86 Å, 1 Sn at 2.99 Å and 7 In at 3.00 to 3.65 Å", "In3": "3 Ag (1 at 2.96, 1 at 2.99 and 1 at 3.00 Å) and 9 In at 3.17 to 3.65 Å [distorted cuboctahedron]", "In4": "1 Ag at 2.97 Å, 7 In at 3.04 to 3.55 Å and 2 Sn at 3.19 and 3.26 Å", "Sn": "6 In (2 at 2.99, 2 at 3.19 and 2 at 3.26 Å) and 2 Sn at 3.30 Å"}, "lowest_mixture_of_other_formulas": [{"formula": "AgIn2", "space_group": "Fm-3m", "share_of_atoms": 0.545, "formation_energy_eV_per_atom": -0.066, "structure_is_by_analogy": true}, {"formula": "In", "space_group": "Cmce", "share_of_atoms": 0.364, "formation_energy_eV_per_atom": -0.019, "lies_below_the_elements_reference": true, "structure_is_by_analogy": true}, {"formula": "Sn", "share_of_atoms": 0.091}], "energy_above_that_mixture_meV_per_atom": 57}, "notes_on_the_results": {"notes": ["DFT reaches this structure both by itself and after a learned potential has taken the relaxation's first steps. No distortion of lower symmetry was looked for, except any that an order of spins or orbitals brings, so the crystal may be unstable against one.", "The values with spin–orbit coupling rest on a further run, with no atom moved. All the others leave it out. The coupling's change in the states at the Fermi level is only rough, above all near a band's edge, since its tetrahedra aren't corrected for the bands' curvature.", "The crystal's relaxation moved far from the starting structure.", "The AgIn₂ in the mixture lies 19 meV per atom below a measured form, which is in space group I4/mcm (COD 1509415).", "No moments survive from a start with parallel spins."]}, "run_times": {"relaxation_and_ground_state": ["The learned potential PET-MAD, first guess at the structure, which DFT may not use (11 atoms): 15 s on 4 vCPUs (Intel Xeon).", "r²SCAN single point, 2 runs (11 atoms, spin-polarised): 31 s (36 k-points) and 32 s (42 k-points) on 4 vCPUs (Intel Xeon).", "r²SCAN single point, 6 runs (11 atoms): from 11 s (165 k-points, light settings) to 28 s (165 k-points, spin-polarised, light settings) on 16 vCPUs, summing to 1.9 min.", "r²SCAN relaxation, 10 runs (11 atoms): from 15 s (56 k-points, 7 steps) to 2.3 min (360 k-points, 7 steps) on 16 vCPUs, summing to 7.1 min.", "r²SCAN single point with band energies (11 atoms, 180 k-points, bands at 474 k-points): 58 s on 16 vCPUs (Intel Xeon).", "r²SCAN single point with density of states (11 atoms, 72 k-points, 576-point k-mesh for the density of states): 20 s on 16 vCPUs (Intel Xeon).", "r²SCAN+SOC single point with density of states (11 atoms, 72 k-points, 576-point k-mesh for the density of states): 56 s on 16 vCPUs (AMD EPYC).", "Together these used 3.1 vCPU-hours."]}}